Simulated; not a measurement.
{"formula": "Rb6I3Br2Cl", "space_group": "C2/m", "property": "band gap", "method": {"name": "HSE06, without phonons or spin–orbit coupling, but for the values that name the coupling", "program": "dft"}, "notes": ["The change that spin–orbit coupling makes to the gap is from HSE06 made self-consistent with it."], "structure": {"cell": {"a": 21.654, "b": 4.958, "c": 9.944, "beta": 103.46}, "sites": [["Rb", "4i", 0.1588, 0, 0.591], ["Rb", "4i", 0.1709, 0, 0.0735], ["Rb", "4i", 0.4973, 0, 0.2686], ["I", "2a", 0, 0, 0], ["I", "4i", 0.3316, 0, 0.6653], ["Br", "4i", 0.3345, 0, 0.1681], ["Cl", "2c", 0, 0, 0.5]], "relaxed_in": "r²SCAN+rVV10", "starting_structure": "a calculated one from the Alexandria database"}, "values": {"band_gap_eV": 4.87, "gap_type": "direct", "valence_top_at": "Γ", "conduction_bottom_at": "Γ", "least_direct_gap_eV": 4.87, "band_gap_with_spin_orbit_eV": 4.54, "least_direct_gap_with_spin_orbit_eV": 4.54}, "ground_state": {"method": "r²SCAN+rVV10", "program": "dft", "energy_above_hull_meV_per_atom": 11, "band_gap_eV": 4.32, "band_gap_with_spin_orbit_eV": 4.02, "magnetic_order": "none"}, "notes_on_the_results": {"on_the_method": {"known_error": "In our tests on ten ionic halides to which it gave 4 to 6 eV, HSE06 was 1.1 to 2.6 eV narrower than the measured band gap."}}, "run_times": {"this_property": ["HSE06 single point with band energies (12 atoms, 15 k-points, bands at 5 k-points): 34 s on 16 vCPUs (Intel Xeon).", "HSE06 single point (12 atoms, 10 k-points): 13 s on 16 vCPUs (Intel Xeon).", "HSE06+SOC single point (12 atoms, 10 k-points): 2.1 min on 16 vCPUs (Intel Xeon).", "Together these used 46 vCPU-minutes."]}}